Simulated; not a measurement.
{"formula": "CsNaTiS3", "space_group": "C2/c", "property": "orbital make-up of the electronic states", "method": {"name": "r²SCAN+rVV10, with Löwdin's projections of the states", "program": "our DFT code", "known_error": "In our tests on 61 crystals, our DFT code and VASP agreed within 0.05 eV on a centre and 1 point on a share nine times in ten, but another choice of orbitals often changes a share by 10 to 60% of itself, and typically moves a centre by 0.1 eV, or by 0.3 for an early metal's d and 0.7 for a metal's p."}, "notes": ["Our DFT code projects the states on free atoms' orbitals, made orthogonal by Löwdin's method, and our own script averages over energy, so counts and shares are approximate.", "A shell's centre is the mean energy of the middle 80% of its filled states, over all its element's atoms, and its marks are the means around their 10% and 90% points. Its count includes its share of the bonds, so a formally empty shell has one too.", "Energies are from the valence-band top, and states are counted down to −17 eV. A shell may have gaps between its marks, so its centre is a mean and needn't be a level. Weight in a distant band can pull a mark far out, and the centre too.", "The shares of the highest filled and the lowest empty state are means over any states that are degenerate with them. Those within 0.3 eV can differ, since a flatter band nearby can outweigh that state.", "The rest of the states lies in shells that aren't named, such as most elements' outer s, or in no orbital, as between the atoms. Most metals' empty p shells aren't projected on, so their neighbours' counts and shares take in part of that weight.", "The empty d shell of Cs isn't projected on, so the other atoms' shares take in part of that weight.", "These states are calculated without spin–orbit coupling, which would split Cs 5p.", "The remaining notes are on the crystal's structure and ground state.", "The gap in r²SCAN+rVV10 is typically 20 to 30% too narrow, by our tests."], "values": {"filled_shells": {"Cs 5p": {"electrons_per_atom": 6.0, "centre_eV": -7.46, "lower_mark_eV": -7.6, "upper_mark_eV": -7.2}, "Ti 3d": {"electrons_per_atom": 2.6, "centre_eV": null, "lower_mark_eV": null, "upper_mark_eV": -1.0}, "S 3p": {"electrons_per_atom": 4.9, "centre_eV": -1.72, "lower_mark_eV": -3.2, "upper_mark_eV": -0.4}}, "shares_within_0.3_eV_of_the_valence_band_top_percent": {"S 3p": 94, "Ti 3d": 4, "the rest": 3}, "shares_within_0.3_eV_of_the_conduction_band_bottom_percent": {"Ti 3d": 82, "S 3p": 10, "the rest": 8}, "shares_of_the_highest_filled_state_percent": {"S 3p": 92, "Ti 3d": 7, "the rest": 2}, "shares_of_the_lowest_empty_state_percent": {"Ti 3d": 84, "S 3p": 6, "the rest": 10}}, "structure": {"cell": {"a": 7.133, "b": 13.067, "c": 6.745, "beta": 95.74}, "sites": [["Cs", "4e", 0, 0.2389, 0.25], ["Na", "4e", 0, 0.9273, 0.25], ["Ti", "4e", 0, 0.5509, 0.25], ["S", "4e", 0, 0.7187, 0.25], ["S", "8f", 0.2218, 0.479, 0.4977]], "relaxed_in": "r²SCAN+rVV10", "starting_structure": "a calculated one, made by putting other elements into a structure from the Materials Project or the Crystallography Open Database and relaxing it with the learned potential PET-OMat"}, "ground_state": {"method": "r²SCAN+rVV10", "program": "our DFT code", "energy_above_hull_meV_per_atom": 4, "magnetic_order": "none"}, "notes_on_the_results": {"notes": ["Part of Ti 3d lies far down, among the s bands, which pull its lower mark down to −6.5 eV, and can pull its centre too, which comes out at −2.15 eV, so neither is given as a value.", "The highest energy at which Cs 5p holds most of the states is −7.23 eV, and the next band begins 3.40 eV above that."]}, "run_times": {"this_property": ["Our DFT code, r²SCAN+rVV10 single point with density of states (12 atoms, 4×4×4 k-mesh, 9×9×9 k-mesh for the density of states): 18 s on 16 vCPUs (AMD EPYC)."]}}